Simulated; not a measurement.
{"formula": "RaTe3", "space_group": "P-42_1m", "property": "relaxed structure and formation energy", "method": {"name": "r²SCAN+rVV10", "program": "dft", "known_error": "On compounds with a large volume per atom in our tests, it missed measured formation enthalpies by 0.06 eV per atom and volumes by 1.7% on average."}, "notes": ["A learned potential took the relaxation's first steps, and DFT finished it. No distortion of lower symmetry was looked for, except any that an order of spins or orbitals brings, so the crystal may be unstable against one.", "The values with spin–orbit coupling rest on a further run, with no atom moved. All the others leave it out.", "The hull is built from a list of measured and predicted phases of these elements, in the same method. Most of those were relaxed by a learned potential and then loosely by DFT, which in a few left the potential's cell as it was.", "A label such as Te1 counts that element's sites, in the structure's order.", "The formation energy is relative to bcc Ra and trigonal Te.", "Nearly all the compounds of Ra from which the hull is built are copies of like elements' compounds, so a missing competing phase is likelier than usual.", "Radium has no stable isotope, so this crystal is radioactive.", "Without spin–orbit coupling, a narrow gap in r²SCAN+rVV10 of a compound of Sb, Te, Hg or Tl can be too wide as well as too narrow.", "With spin–orbit coupling a gap in r²SCAN+rVV10 is usually too narrow, so it needn't be nearer the real one than the gap without."], "values": {"formation_energy_eV_per_atom": -1.049, "energy_above_hull_meV_per_atom": 0, "cohesive_energy_eV_per_atom": 3.35, "band_gap_eV": 1.16, "gap_is_direct": true, "least_direct_gap_eV": 1.16, "density_g_per_cm3": 6.86, "volume_Å3_per_atom": 36.84, "magnetic_order": "none", "formation_energy_with_spin_orbit_eV_per_atom": -1.045, "band_gap_with_spin_orbit_eV": 0.99, "least_direct_gap_with_spin_orbit_eV": 1.0, "dimensions_of_bonding": 3, "is_polar": false, "nearest_neighbours_Å": {"Te–Te": 2.8, "Ra–Te": 3.68}, "neighbours": {"Ra": "12 Te (4 at 3.68, 4 at 3.70 and 4 at 4.08 Å) [distorted RaTe₁₂ cuboctahedron]", "Te1": "2 Te at 2.80 Å (107° apart) and 4 Ra at 4.08 Å", "Te2": "1 Te at 2.80 Å and 4 Ra (2 at 3.68 and 2 at 3.70 Å)"}, "lowest_mixture_of_other_formulas": [{"formula": "RaTe2", "space_group": "I4/mcm", "share_of_atoms": 0.75, "formation_energy_eV_per_atom": -1.354, "structure_is_by_analogy": true}, {"formula": "Te", "share_of_atoms": 0.25}], "energy_above_that_mixture_meV_per_atom": -33}, "structure": {"cell": {"a": 8.083, "c": 4.51}, "sites": [["Ra", "2a", 0, 0, 0], ["Te", "2c", 0, 0.5, 0.1283], ["Te", "4e", 0.1975, 0.6975, 0.4957]], "relaxed_in": "r²SCAN+rVV10", "before_relaxation": {"source": "a guess, made by putting other elements into another crystal's structure, with its cell estimated from like compounds, by learned potentials and a fit to DFT's volumes", "space_group": "P-42_1m", "cell": {"a": 8.049, "c": 4.723}, "sites": [["Ra", "2a", 0, 0, 0], ["Te", "2c", 0, 0.5, 0.1543], ["Te", "4e", 0.2028, 0.7028, 0.4857]]}}, "notes_on_the_results": {"notes": ["Through its 12 Te, Ra shares faces with 6 Ra, and corners with 12 Ra.", "Another structure of this formula, one built by analogy with a form of BaS₃, in space group Pbcm, lies 53 meV per atom above the crystal.", "The relaxed crystal is itself among the listed phases, one built by analogy with a form of BaTe₃.", "No moments survive from a start with parallel spins.", "The band gap is direct, at Γ."]}, "run_times": {"relaxation_and_ground_state": ["The learned potential PET-MAD, first guess at the structure, which DFT may not use (8 atoms): 10 s on 4 vCPUs (AMD EPYC).", "r²SCAN+rVV10 single point, 2 runs (8 atoms): 26 s (24 k-points) and 61 s (45 k-points, spin-polarised) on 4 vCPUs (Intel Xeon).", "r²SCAN+rVV10 relaxation (8 atoms, 45 k-points, 8 steps): 2.6 min on 4 vCPUs (Intel Xeon).", "r²SCAN+rVV10 relaxation (8 atoms, 128 k-points, 3 steps): 39 s on 16 vCPUs (Intel Xeon).", "r²SCAN+rVV10 single point with band energies (8 atoms, 45 k-points, bands at 64 k-points): 16 s on 16 vCPUs (AMD EPYC).", "r²SCAN+rVV10 single point with band energies, 2 runs (8 atoms, 45 k-points): 42 s (bands at 9 k-points) and 51 s (bands at 23 k-points) on 4 vCPUs (Intel Xeon).", "r²SCAN+rVV10+SOC single point with band energies, 2 runs (8 atoms, 24 k-points): 33 s (bands at 12 k-points) and 6.0 min (with a search for the band edges over many further k-points) on 16 vCPUs.", "Together these used 2.4 vCPU-hours."]}}